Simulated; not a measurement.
{"formula": "HfSe0.75S2.25", "space_group": "P2_1/m", "property": "random alloy", "of": {"alloy": "Hf(Se1-xSx)3", "x": 0.75}, "method": {"name": "r²SCAN+rVV10 on a special quasirandom cell of 96 atoms, at 0 K and without the entropy of mixing; the gap is HSE06's without spin–orbit coupling, self-consistent on one k-point, plus what a dense mesh adds in the end members, and with degenerate band edges averaged", "program": "The DFT code, and icet 4.0 for the arrangement", "known_error": "In our tests on 150 semiconductors to which it gave 1 to 4 eV, HSE06 missed the measured gap by 0.3 eV on average, and was up to about 1 eV too narrow in ionic ones; in 15 alloys, mostly of tetrahedral semiconductors, its bowing was 0.2 eV off on average."}, "notes": ["The distances are means over each shared site's 1 or 4 nearest atoms.", "Se is spread evenly over 3 kinds of site, though real atoms may prefer one.", "The formation energy is relative to hcp Hf, orthorhombic S₈ and trigonal Se.", "Coordinates of k are in the reciprocal axes of the conventional cell."], "structure": {"cell": {"a": 5.175, "b": 3.627, "c": 9.174, "beta": 97.48}, "sites": [["Hf", "2e", 0.2147, 0.25, 0.3459], [{"Se": 0.25, "S": 0.75}, "2e", 0.0342, 0.25, 0.8253], [{"Se": 0.25, "S": 0.75}, "2e", 0.6203, 0.25, 0.828], [{"Se": 0.25, "S": 0.75}, "2e", 0.7376, 0.25, 0.4472]], "relaxed_in": "r²SCAN+rVV10", "starting_structure": "one between the relaxed HfSe3 and HfS3, both begun in the structure of HfSe3, which is a calculated one from the Materials Project"}, "values": {"band_gap_eV": 1.79, "band_gap_with_spin_orbit_eV": 1.77, "gap_type": "indirect", "valence_top_at": "near k = (0.12, 0, 0.02)", "conduction_bottom_at": "zone-boundary point k = (0, 0, 0.5)", "least_direct_gap_eV": 1.84, "gaps_to_the_conduction_edge_at_other_points_eV": {"zone-boundary point k = (0.5, 0, 0)": 1.91, "zone-boundary point k = (0.5, 0, −0.5)": 1.94}, "bowing_at_this_x_eV": 0.3, "end_members_gaps_in_this_structure_eV": {"HfSe3": 0.94, "HfS3": 2.01}, "mixing_energy_meV_per_atom": 8.1, "interaction_parameter_eV_per_shared_site": 0.058, "formation_energy_eV_per_atom": -1.33, "density_g_per_cm3": 6.03, "volume_Å3_per_atom": 21.34, "volume_above_vegards_law_percent": 0.6, "mean_nearest_neighbour_distances_Å": {"Hf–Se": 2.73, "Hf–S": 2.66, "Se–Se": 2.35, "Se–S": 2.22, "S–S": 2.08}}, "ground_state": {"method": "r²SCAN+rVV10", "program": "dft", "energy_above_hull_meV_per_atom": 34}, "notes_on_the_results": {"notes": ["The gap with spin–orbit coupling is HSE06's, less the 0.02 eV that the coupling takes from r²SCAN+rVV10's gap in this cell.", "The bowing is of the gap from near k = (0.12, 0, 0.02) to zone-boundary point k = (0, 0, 0.5), which is 1.35 eV in HfSe3 and 2.01 in HfS3.", "Among measured and predicted phases the hull is of HfS2 (P-3m1), HfS3 (P2_1/m) and Se, and lies 26 meV per atom below the end members in this structure, from which the mixing energy is taken.", "The structure is the supercell's average, in HfSe3's symmetry, and the atoms lie up to 0.19 Å from its sites. A learned potential took the relaxation's first steps, and DFT finished it."]}, "run_times": {"this_property": ["r²SCAN+rVV10 single point, 3 runs (8 atoms): from 8 s (48 k-points, spin-polarised) to 10 s (256 k-points) on 4 vCPUs (AMD EPYC), summing to 26 s.", "r²SCAN+rVV10 relaxation, 2 runs (8 atoms): 28 s (210 k-points, 5 steps) and 60 s (96 k-points, 7 steps) on 4 vCPUs.", "r²SCAN+rVV10 single point with band energies (8 atoms, 126 k-points, bands at 191 k-points): 6 s on 16 vCPUs (AMD EPYC).", "r²SCAN+rVV10 single point with band energies, 2 runs (8 atoms, 126 k-points): 13 s (bands at 24 k-points) and 13 s (bands at 19 k-points) on 4 vCPUs (AMD EPYC).", "r²SCAN+rVV10+SOC single point with band energies, 2 runs (8 atoms, 72 k-points): 7 s (bands at 14 k-points) and 21 s (with a search for the band edges over many further k-points) on 16 vCPUs.", "The learned potential PET-MAD, first guess at the structure, which DFT may not use (8 atoms): 13 s on 4 vCPUs (AMD EPYC).", "r²SCAN+rVV10 single point, 4 runs (8 atoms): from 11 s to 16 s (both of those: 96 k-points) on 4 vCPUs (AMD EPYC), summing to 52 s.", "r²SCAN+rVV10 relaxation, 3 runs (8 atoms): from 12 s (60 k-points, 4 steps) to 19 s (60 k-points, 8 steps) on 4 vCPUs (AMD EPYC), summing to 48 s.", "r²SCAN+rVV10 relaxation, 2 runs: 10 s (8 atoms, 252 k-points, 3 steps) and 2.0 min (96 atoms, 2×2×2 k-mesh, 6 steps) on 16 vCPUs (AMD EPYC).", "r²SCAN+rVV10 single point with band energies, 2 runs: 7 s (8 atoms, 60 k-points, bands at 126 k-points) and 40 s (96 atoms, 1 k-point, bands at 4 k-points) on 16 vCPUs (AMD EPYC).", "r²SCAN+rVV10 single point with band energies, 4 runs (8 atoms): from 7 s (12 k-points, bands at 4 k-points) to 10 s (60 k-points, bands at 32 k-points) on 4 vCPUs (AMD EPYC), summing to 34 s.", "The learned potential PET-MAD, relaxations of the shaken end members, with the choice of their supercell (96 atoms): 72 s on 4 vCPUs (AMD EPYC).", "HSE06 single point with band energies, 4 runs (8 atoms, bands at 4 k-points): from 19 s to 28 s (both of those: 12 k-points) on 16 vCPUs (AMD EPYC), summing to 89 s.", "icet and the learned potential PET-MAD, search for a special quasirandom structure, and its relaxation to start DFT from (96 atoms): 81 s on 4 vCPUs (AMD EPYC).", "r²SCAN+rVV10+SOC single point with band energies, 2 runs (8 atoms, 12 k-points, bands at 4 k-points): 12 to 19 s each on 4 vCPUs (AMD EPYC).", "r²SCAN+rVV10+SOC single point with band energies (96 atoms, 1 k-point, bands at 2 k-points): 2.5 min on 16 vCPUs (AMD EPYC).", "HSE06 single point with unfolded bands (96 atoms, 1 k-point, bands at 4 k-points): 36 min on 32 vCPUs (AMD EPYC).", "Together these used 22 vCPU-hours.", "Of these, the runs added for a random alloy's supercell (methods run: r²SCAN+rVV10, a learned potential, HSE06, r²SCAN+rVV10+SOC) used 22 vCPU-hours.", "A calculation may also rest on runs that weren't added for it.", "Its runs, timed or not, include those on its pure end members."]}}